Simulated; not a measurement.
{"material": "LaC₂ on InAlAs₂(001)", "family": "metallic compounds on III–V and II–VI semiconductors", "design": {"semiconductor": "InAlAs2", "face": "(001)", "contact": "LaC2"}, "name": "LaC₂ on InAlAs₂(001)", "semiconductor": "InAlAs2", "semiconductor_face": "(001)", "contact": "LaC2", "contact_structure": "relaxed from COD 4124622", "contact_space_group": "I4/mmm", "spin": "none, so any magnetic order is left out", "terminating_element": null, "segregated_element": null, "method": "Periodic cells of alternating semiconductor and contact, each with two interfaces and its own orientation of the contact, which takes the strain. The learned potential PET-MAD chose each cell's endings and arrangement. Our DFT code then relaxed all but the semiconductor's middle in r²SCAN (with that build's own PAW datasets, at 480 eV). That build's own runs of the bulk crystals set its energies and levels against tables of the crystals' lattices, energies of formation and HSE06 band edges. Those tables and the comparison with measurements were made beforehand, with older builds of our DFT code. A barrier joins r²SCAN's Fermi level to the bulk's HSE06 band edges through the electrostatic potential in that middle, with spin–orbit coupling in the valence edge. It and the interface energy are means of the cell's two interfaces. The interface energy is against the bulk semiconductor and the strained contact, whose strain energy is the learned potential's, at the chemical potentials given, which are in the middle of any range that is left free, and against the pure element for any added atoms. That with no reservoir has each cell at the potentials that favour it least, of those that the two crystals allow with the difference between the two mixed elements held as given. A relaxation has settled once its forces are under 0.12 eV/Å and the next step promises under 0.03 eV, or once they are under 0.35 eV/Å and two steps have gained under 0.03 eV.", "check_against_measurements": {"summary": "This method failed its comparison with measurements on such contacts. Against 47 published barriers of cleanly laid contacts on III–V crystals, nearly all pure metals and two on an antimony-covered face, it was 0.30 eV off (root mean square), and 0.19 eV too low on average. The difference between two contacts on one crystal was 0.22 eV off, which is worse than the 0.17 eV of predicting none, though the difference between two semiconductors under one metal did beat that. These compounds, the ordered alloys and interface energies are unchecked. So these values are this method's, and aren't known to be a real contact's.", "properties": {}}, "notes": ["arsenic's chemical potential is against its layers as r²SCAN relaxed them, which lie much further apart than in grey arsenic", "every interface is clean and at 0 K; the search lets the outer 3 to 4 Å of each crystal mix, which for a reactive metal can take up most or all of the contact, as that may be only 11 Å thick", "the search is short and can miss the lowest arrangement, and the barriers have no image lowering or band bending", "the k-mesh is shifted to leave out the zone's centre, so states at a band's very edge aren't sampled; a negative barrier means that the Fermi level lies in the band, and its size is rough", "VASP supplied the band edges' small steps from the k-mesh to the true extrema, and the spin–orbit shift", "the two mixed elements' chemical potentials differ as the energies of formation of InAs and AlAs do, or as nearly as the contact allows", "InAlAs₂ is an ordered crystal, which stands for the alloy with equal parts"], "caution": "Some of these results are doubtful; see the notes after them.", "electron_barrier_eV": 0.37, "hole_barrier_eV": 0.99, "hse06_band_gap_eV": 1.36, "interface_energy_J_per_m2": null, "interface_energy_with_no_reservoir_J_per_m2": null, "values_are": "means over the cells", "cells_without_a_result": 0, "barrier_standard_error_eV": 0.14, "barrier_standard_error_is": "from the 0.14 eV by which such a contact's cells usually scatter", "chemical_potentials_against_the_elements_eV": {"In": -0.37, "Al": -0.85, "As": -0.37, "La": -0.6, "C": -0.3}, "cells": [{"contact_face": "(001)", "contact_strains_percent": [5.1, 5.1], "area_angstrom2": 69.1, "formula": "C32Al16As32In14La20", "electron_barrier_eV": 0.37, "hole_barrier_eV": 0.99, "interface_energy_J_per_m2": null, "rough_electron_barriers_at_the_semiconductors_upper_and_lower_faces_from_the_field_in_its_middle_eV": [0.46, 0.28], "k_mesh": [4, 4, 1], "largest_force_eV_per_angstrom": 0.191, "relaxation_settled": true, "thickest_mixed_layer_angstrom": 0.5, "contact_atoms": 52, "contact_atoms_over_3.6_angstrom_from_the_semiconductors": 39, "structure_from_the_learned_potential": {"lattice_angstrom": [[8.311, 0.0, 0.0], [0.0, 8.311, 0.0], [0.269, 1.059, 37.327]], "species": ["C", "C", "C", "C", "C", "C", "C", "C", "C", "C", "C", "C", "La", "La", "La", "La", "La", "La", "As", "As", "As", "As", "In", "In", "Al", "Al", "Al", "Al", "As", "As", "As", "As", "In", "In", "In", "In", "As", "As", "As", "As", "Al", "Al", "Al", "Al", "As", "As", "As", "As", "In", "In", "In", "In", "As", "As", "As", "As", "Al", "Al", "Al", "Al", "As", "As", "As", "As", "In", "In", "In", "In", "As", "As", "As", "As", "Al", "Al", "Al", "Al", "As", "As", "As", "As", "La", "La", "La", "La", "La", "La", "C", "C", "C", "C", "C", "C", "C", "C", "C", "C", "C", "C", "La", "La", "La", "La", "C", "C", "C", "C", "C", "C", "C", "C", "La", "La", "La", "La"], "cartesian_positions_angstrom": [[3.921, 0.861, -15.117], [3.886, 5.035, -15.21], [-0.206, 1.105, -15.067], [8.033, 5.296, -15.229], [5.61, 6.77, -12.997], [2.258, 2.598, -12.964], [6.445, -0.588, -12.92], [1.434, 3.559, -13.092], [1.397, -0.613, -12.308], [6.378, 3.542, -12.553], [5.577, 2.55, -12.449], [2.224, 6.727, -12.412], [3.922, 0.616, -12.504], [-0.174, 1.363, -12.482], [3.893, 4.812, -12.619], [8.047, 5.48, -12.638], [5.936, 2.982, -9.684], [1.822, 7.225, -9.514], [4.617, 0.2, -9.413], [3.614, 4.712, -9.519], [-0.028, 4.852, -9.72], [8.482, 1.637, -8.716], [2.542, 2.245, -9.865], [6.575, 6.604, -8.68], [-0.072, -0.166, -7.068], [0.2, 3.863, -7.452], [4.238, 7.632, -7.118], [4.193, 4.996, -7.154], [6.182, 0.034, -5.802], [6.336, 4.106, -6.113], [2.107, -0.04, -5.926], [2.149, 4.16, -5.954], [6.233, 6.233, -4.298], [6.233, 2.078, -4.298], [2.078, 6.233, -4.298], [2.078, 2.078, -4.298], [0.0, 6.233, -2.695], [0.0, 2.078, -2.695], [4.156, 6.233, -2.695], [4.156, 2.078, -2.695], [0.0, 0.0, -1.348], [0.0, 4.156, -1.348], [4.156, 8.311, -1.348], [4.156, 4.156, -1.348], [6.233, 0.0, 0.0], [6.233, 4.156, 0.0], [2.078, 0.0, 0.0], [2.078, 4.156, 0.0], [6.233, 6.233, 1.603], [6.233, 2.078, 1.603], [2.078, 6.233, 1.603], [2.078, 2.078, 1.603], [0.0, 6.233, 3.206], [0.0, 2.078, 3.206], [4.156, 6.233, 3.206], [4.156, 2.078, 3.206], [0.0, 0.0, 4.554], [0.0, 4.156, 4.554], [4.156, 8.311, 4.554], [4.156, 4.156, 4.554], [6.233, -0.054, 5.906], [6.233, 4.196, 5.911], [2.078, -0.051, 5.911], [2.077, 4.199, 5.908], [2.072, 2.076, 7.406], [6.228, 2.068, 7.406], [2.073, 6.227, 7.602], [6.229, 6.231, 7.6], [8.307, 2.062, 8.997], [4.152, 2.062, 8.997], [4.152, 6.22, 9.232], [8.306, 6.219, 9.232], [4.16, 3.981, 10.475], [8.297, 3.98, 10.475], [4.145, 0.145, 10.479], [0.004, 0.144, 10.478], [2.071, 4.058, 11.915], [6.228, 0.064, 11.923], [6.227, 4.048, 11.98], [2.072, 0.07, 11.979], [4.149, 6.214, 12.591], [8.304, 6.213, 12.591], [2.078, 3.709, 15.074], [6.236, 0.4, 15.085], [6.233, 4.43, 15.289], [2.077, 7.989, 15.291], [4.568, 6.705, 15.307], [0.413, 5.712, 15.304], [3.744, 5.715, 15.306], [7.902, 6.704, 15.309], [7.901, 2.534, 15.598], [0.415, 1.572, 15.598], [3.745, 1.572, 15.582], [4.569, 2.535, 15.587], [6.235, 0.096, 17.718], [2.081, 4.007, 17.697], [6.233, 4.271, 17.853], [2.078, 8.147, 17.846], [0.022, 6.187, 18.269], [0.014, 2.026, 18.38], [4.17, 6.232, 18.277], [4.162, 2.072, 18.354], [2.077, 4.155, 18.968], [2.085, 8.301, 19.123], [6.241, 4.116, 19.128], [6.234, 8.272, 18.99], [0.017, 6.196, 20.827], [0.0, 2.029, 20.983], [4.174, 6.219, 20.84], [4.147, 2.082, 20.939], [6.243, 8.263, 21.586], [6.257, 4.09, 21.666], [2.098, 8.319, 21.64], [2.096, 4.15, 21.558]]}, "structure_relaxed_in_r2scan": {"lattice_angstrom": [[8.311, 0.0, 0.0], [0.0, 8.311, 0.0], [0.274, 1.109, 37.352]], "species": ["C", "C", "C", "C", "C", "C", "C", "C", "C", "C", "C", "C", "La", "La", "La", "La", "La", "La", "As", "As", "As", "As", "In", "In", "Al", "Al", "Al", "Al", "As", "As", "As", "As", "In", "In", "In", "In", "As", "As", "As", "As", "Al", "Al", "Al", "Al", "As", "As", "As", "As", "In", "In", "In", "In", "As", "As", "As", "As", "Al", "Al", "Al", "Al", "As", "As", "As", "As", "In", "In", "In", "In", "As", "As", "As", "As", "Al", "Al", "Al", "Al", "As", "As", "As", "As", "La", "La", "La", "La", "La", "La", "C", "C", "C", "C", "C", "C", "C", "C", "C", "C", "C", "C", "La", "La", "La", "La", "C", "C", "C", "C", "C", "C", "C", "C", "La", "La", "La", "La"], "cartesian_positions_angstrom": [[3.935, 0.863, -15.122], [3.904, 4.93, -15.262], [-0.19, 1.008, -15.075], [8.073, 5.261, -15.272], [5.627, 6.691, -13.024], [2.259, 2.531, -12.742], [6.436, -0.655, -12.853], [1.468, 3.507, -12.98], [1.451, -0.652, -12.27], [6.394, 3.511, -12.618], [5.631, 2.497, -12.437], [2.238, 6.676, -12.48], [3.96, 0.563, -12.548], [-0.191, 1.278, -12.546], [3.918, 4.778, -12.688], [8.067, 5.421, -12.691], [5.914, 2.904, -9.749], [1.837, 7.183, -9.533], [4.627, 0.153, -9.436], [3.629, 4.706, -9.538], [-0.09, 4.852, -9.718], [8.484, 1.685, -8.734], [2.518, 2.267, -10.002], [6.644, 6.739, -8.842], [-0.071, -0.126, -7.09], [0.12, 3.879, -7.437], [4.243, 7.64, -7.115], [4.13, 4.996, -7.153], [6.189, 0.032, -5.796], [6.287, 4.127, -6.066], [2.109, -0.032, -5.925], [2.097, 4.16, -5.948], [6.233, 6.233, -4.298], [6.233, 2.078, -4.298], [2.078, 6.233, -4.298], [2.078, 2.078, -4.298], [0.0, 6.233, -2.695], [0.0, 2.078, -2.695], [4.156, 6.233, -2.695], [4.156, 2.078, -2.695], [0.0, 0.0, -1.348], [0.0, 4.156, -1.348], [4.156, 8.311, -1.348], [4.156, 4.156, -1.348], [6.233, 0.0, 0.0], [6.233, 4.156, 0.0], [2.078, 0.0, 0.0], [2.078, 4.156, 0.0], [6.233, 6.233, 1.603], [6.233, 2.078, 1.603], [2.078, 6.233, 1.603], [2.078, 2.078, 1.603], [0.0, 6.233, 3.206], [0.0, 2.078, 3.206], [4.156, 6.233, 3.206], [4.156, 2.078, 3.206], [0.0, 0.0, 4.554], [0.0, 4.156, 4.554], [4.156, 8.311, 4.554], [4.156, 4.156, 4.554], [6.233, -0.057, 5.905], [6.233, 4.2, 5.906], [2.078, -0.05, 5.906], [2.078, 4.207, 5.905], [2.076, 2.079, 7.41], [6.232, 2.07, 7.41], [2.077, 6.233, 7.61], [6.232, 6.226, 7.61], [8.31, 2.071, 8.985], [4.154, 2.07, 8.985], [4.154, 6.225, 9.21], [8.31, 6.226, 9.208], [4.146, 3.996, 10.455], [8.317, 3.998, 10.454], [4.162, 0.142, 10.454], [-0.009, 0.142, 10.452], [2.076, 4.073, 11.901], [6.232, 0.064, 11.896], [6.232, 4.128, 11.915], [2.076, 0.01, 11.913], [4.152, 6.224, 12.656], [8.311, 6.225, 12.654], [2.072, 3.766, 15.202], [6.23, 0.357, 15.19], [6.228, 4.427, 15.341], [2.075, 8.004, 15.343], [4.55, 6.724, 15.334], [0.392, 5.705, 15.329], [3.757, 5.704, 15.326], [7.908, 6.724, 15.319], [7.902, 2.547, 15.618], [0.394, 1.57, 15.614], [3.75, 1.572, 15.569], [4.553, 2.551, 15.596], [6.232, 0.094, 17.77], [2.074, 4.02, 17.789], [6.232, 4.303, 17.9], [2.084, 8.135, 17.887], [0.03, 6.196, 18.255], [0.002, 2.035, 18.446], [4.172, 6.237, 18.268], [4.143, 2.067, 18.401], [2.085, 4.153, 19.069], [2.085, 8.303, 19.166], [6.247, 4.122, 19.173], [6.242, 8.263, 19.047], [0.037, 6.212, 20.81], [0.032, 2.041, 20.977], [4.191, 6.197, 20.818], [4.185, 2.06, 20.938], [6.274, 8.3, 21.591], [6.267, 4.027, 21.698], [2.096, 8.373, 21.665], [2.115, 4.098, 21.616]]}}], "notes_on_the_results": {"why_null": "Values of interface_energy_J_per_m2 and interface_energy_with_no_reservoir_J_per_m2 that aren't known to be sound are left out.", "notes": ["the barrier is that of the arrangements found, and another search could give a different one", "the search could add or remove atoms at the chemical potentials given, as if from a reservoir", "along (001) this ordered alloy is a stack of pure planes, and the search tried only three of each face's four endings, so which parent compound's layer meets the contact, and a surplus of up to a plane, may come from that limit or from only a slight preference"]}, "run_times": ["structure search with the learned potential PET-MAD, 4 runs (114 to 141 atoms): 690 to 817 s each on 16 vCPUs (AMD EPYC).", "r²SCAN relaxation of a contact's cell in our DFT code (114 atoms): 116 s on 16 vCPUs (AMD EPYC).", "r²SCAN single point of a contact's cell in our DFT code (114 atoms): 98 s on 16 vCPUs (AMD EPYC).", "r²SCAN single point of the bulk semiconductor in our DFT code (4 atoms): 5 s on 16 vCPUs (AMD EPYC).", "r²SCAN single points of the bulk references in our DFT code, 6 runs (1 to 4 atoms): 4 to 9 s each on 8 vCPUs (AMD EPYC, Intel Xeon).", "r²SCAN single points of the bulk references in our DFT code (1 atoms): 5 s on 16 vCPUs (AMD EPYC)."]}